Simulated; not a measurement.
{"formula": "CuSeF", "space_group": "C2/m", "property": "orbital make-up of the electronic states", "method": {"name": "r²SCAN+rVV10, with Löwdin's projections of the states", "program": "our DFT code", "known_error": "In our tests on 61 crystals, our DFT code and VASP agreed within 0.05 eV on a centre and 1 point on a share nine times in ten, but another choice of orbitals often changes a share by 10 to 60% of itself, and typically moves a centre by 0.1 eV, or by 0.3 for an early metal's d and 0.7 for a metal's p."}, "notes": ["Our DFT code projects the states on free atoms' orbitals, made orthogonal by Löwdin's method, and our own script averages over energy, so counts and shares are approximate.", "A shell's centre is the mean energy of the middle 80% of its filled states, over all its element's atoms, and its marks are the means around their 10% and 90% points. Its count includes its share of the bonds, so a formally empty shell has one too.", "What a shell has below the lowest energy that is counted, as in the 2s bands of N, O and F, is left out, so its count can be short.", "Energies are from the Fermi level, and states are counted down to −12 eV. A shell may have gaps between its marks, so its centre is a mean and needn't be a level. Weight in a distant band can pull a mark far out, and the centre too.", "Densities of states are of both spins, and are converged to about 5%, except beside narrow peaks and in dips. Those at the Fermi level are averaged over about 0.1 eV, so beside a steep edge they take in its tail.", "The rest of the states lies in shells that aren't named, such as most elements' outer s, or in no orbital, as between the atoms. Most metals' empty p shells aren't projected on, so their neighbours' counts and shares take in part of that weight.", "These states are calculated without spin–orbit coupling, which would split Se 4p.", "The remaining notes are on the crystal's structure and ground state.", "Without a U, r²SCAN+rVV10 can turn an insulating oxide or halide with moments into a metal."], "caution": "The crystal's structure or ground state is in some doubt; see the notes after the results.", "values": {"filled_shells": {"Cu 3d": {"electrons_per_atom": 9.5, "centre_eV": -2.41, "lower_mark_eV": -4.5, "upper_mark_eV": -1.4}, "Se 4p": {"electrons_per_atom": 4.0, "centre_eV": -3.9, "lower_mark_eV": -6.4, "upper_mark_eV": -1.1}, "F 2p": {"electrons_per_atom": 5.7, "centre_eV": -5.55, "lower_mark_eV": -6.7, "upper_mark_eV": -2.8}}, "states_at_the_fermi_level_per_eV_per_atom": 0.35, "mean_states_per_eV_per_atom_in_ranges_from_the_fermi_level": {"−1.5 to 0 eV": 0.42, "−0.3 to 0 eV": 0.29, "0 to 0.3 eV": 0.46, "0 to 1.5 eV": 0.2}, "shares_at_the_fermi_level_percent": {"Se 4p": 49, "Cu 3d": 40, "F 2p": 6, "the rest": 4}, "states_at_the_fermi_level_per_eV_per_atom_of_its_element": {"Cu 3d": 0.42, "Se 4p": 0.52, "F 2p": 0.066}}, "structure": {"cell": {"a": 10.19, "b": 3.186, "c": 6.666, "beta": 118.82}, "sites": [["Cu", "4i", 0.0908, 0, 0.3851], ["Se", "4i", 0.436, 0, 0.1057], ["F", "4i", 0.3118, 0, 0.4012]], "relaxed_in": "r²SCAN+rVV10", "starting_structure": "a calculated one from the Alexandria database"}, "ground_state": {"method": "r²SCAN+rVV10", "program": "our DFT code", "energy_above_hull_meV_per_atom": 84, "magnetic_order": "antiferromagnetic"}, "notes_on_the_results": {"notes": ["Within 1.5 eV of the Fermi level the density of states, per eV and atom and averaged over about 0.1 eV, is highest (1.11) at −1.40 eV. It stays above half of that from −1.53 to −1.27 eV, which reaches beyond those 1.5 eV. Within 1.5 eV of the Fermi level it is lowest (0.065) at +0.85 eV.", "The remaining notes are on the crystal's structure and ground state.", "DFT often gives a metal weak moments that the real one lacks, so this one's may not be real."]}, "run_times": {"this_property": ["Our DFT code, r²SCAN+rVV10 single point with density of states (12 atoms, 264 k-points, 1,680-point k-mesh for the density of states, spin-polarised): 83 s on 16 vCPUs (AMD EPYC)."]}}